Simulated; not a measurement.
{"material": "amorphous Zn₀.₈Sr₀.₂O₁ on GaN", "family": "amorphous insulators on GaN and silicon carbide", "design": {"channel": "GaN", "host": "Zn", "guest": "Sr", "share": 0.2, "nitrogen": 0}, "what": "one periodic stack of amorphous Zn₀.₈Sr₀.₂O₁ and GaN(0001), with two interfaces", "formula": "Ga120Sr14Zn56H18N120O79", "method": "Quenched from the melt with the learned potential PET-MAD, and partly relaxed in r²SCAN with the channel's inner planes held. The barriers use this stack's line-up, HSE06 edges for the channel, and dielectric-dependent PBE0 edges for the vibrating glass. The channel is two mirrored halves, whose backs are capped with hydrogen and face each other across a gap.", "check_against_measurements": {"summary": "Barriers for holes were compared with 18 photoemission values from three groups, mostly of simple oxides on GaN. A change of insulator within one group's values was 0.63 eV off, against 1.03 eV for predicting no change, but among the metal oxides alone it was hardly better than predicting no change. Barriers for electrons failed the same check (1.6 eV off, no better than no change), and oxynitrides, the interface's own dipole and the other properties are unchecked.", "properties": {"barrier for holes": {"bar": "missed, with an error in a change of 0.63 eV, where 0.5 was allowed and predicting no change gives 1.03", "least_change_taken_as_resolved": "0.65 eV"}}, "failed": {"barrier for electrons": "an error in a change of 1.63 eV, against a bar of 0.50 and 1.60 for predicting no change"}}, "known_limit": "Against 12 measured cases on GaN and SiC, ten of this method's conduction edges were within about 0.8 eV, as often high as low. MgO's was about 3 eV too low, and that of an oxide of Al and Ti 1.5 eV too high. So a change in the barrier for electrons between insulators was no better than predicting none.", "caveats": ["By our own rule, a cell is partly crystallised if its cations' strongest Bragg peak is over half a perfect crystal's. Glassy ones have 0.15 to 0.4 of it, and some lie between.", "The hybrid's gaps of these glasses can miss those of real films by about 2 eV either way. Silica's is 9.9 eV against a measured 8.9 (Afanas'ev and Stesmans, 2000), and MgO's barriers on GaN are 2.3 eV for holes and 0.1 for electrons, against a measured 1.2 and 2.8 (Supardan and colleagues, 2019)."], "against_photoemission": "This very pair wasn't compared. In the check's ZnO on GaN, the barrier for holes is 0.71 eV below one group's measured value. This design may miss by another amount.", "quench_ps": 13.8, "partly_crystallised": false, "strongest_bragg_peak_of_the_cations": 0.267, "barriers_ev": {"electrons": -0.251, "holes": 0.596}, "r2scan_gap_at_one_k_point_ev": 2.039, "largest_force_left_ev_angstrom": 0.691, "structure_from_learned_potential": {"lattice_angstrom": [[9.567, 5.524, 0.0], [-9.567, 5.524, 0.0], [0.0, 0.0, 52.336]], "sites_fractional": [["Ga", 0.0064, 0.5065, 0.5334], ["Ga", 0.165, 0.8342, 0.5361], ["Ga", 0.9986, 0.0015, 0.5349], ["Ga", 0.166, 0.3357, 0.5345], ["Ga", 0.3349, 0.6726, 0.5363], ["Ga", 0.3337, 0.1667, 0.5347], ["Ga", 0.4986, 0.5019, 0.5366], ["Ga", 0.6696, 0.8347, 0.5364], ["Ga", 0.504, 0.002, 0.5372], ["Ga", 0.6693, 0.3343, 0.5361], ["Ga", 0.8329, 0.6648, 0.5365], ["Ga", 0.833, 0.168, 0.5357], ["N", 0.1725, 0.6742, 0.5228], ["N", 0.3353, 0.0001, 0.5242], ["N", 0.1671, 0.1682, 0.5235], ["N", 0.3337, 0.5037, 0.524], ["N", 0.5037, 0.8362, 0.5242], ["N", 0.5012, 0.3359, 0.5242], ["N", 0.6667, 0.6662, 0.5245], ["N", 0.8328, 0.0011, 0.5234], ["N", 0.6663, 0.1676, 0.5238], ["N", 0.8343, 0.5008, 0.5233], ["N", 0.9979, 0.8333, 0.5239], ["N", 0.9998, 0.3343, 0.5229], ["Ga", 0.1682, 0.6682, 0.486], ["Ga", 0.3339, 0.9995, 0.4867], ["Ga", 0.1667, 0.1667, 0.4861], ["Ga", 0.3338, 0.501, 0.4865], ["Ga", 0.5006, 0.834, 0.4868], ["Ga", 0.5006, 0.3341, 0.4867], ["Ga", 0.6668, 0.6667, 0.4869], ["Ga", 0.8329, 1.0, 0.4863], ["Ga", 0.6663, 0.1665, 0.4866], ["Ga", 0.833, 0.5001, 0.4863], ["Ga", 0.9997, 0.8329, 0.4865], ["Ga", 0.9996, 0.3329, 0.486], ["N", 0.0, 0.5, 0.4742], ["N", 0.1667, 0.8333, 0.4742], ["N", 0.0, 0.0, 0.4742], ["N", 0.1667, 0.3333, 0.4742], ["N", 0.3333, 0.6667, 0.4742], ["N", 0.3333, 0.1667, 0.4742], ["N", 0.5, 0.5, 0.4742], ["N", 0.6667, 0.8333, 0.4742], ["N", 0.5, 0.0, 0.4742], ["N", 0.6667, 0.3333, 0.4742], ["N", 0.8333, 0.6667, 0.4742], ["N", 0.8333, 0.1667, 0.4742], ["Ga", 0.0, 0.5, 0.4369], ["Ga", 0.1667, 0.8333, 0.4369], ["Ga", 0.0, 0.0, 0.4369], ["Ga", 0.1667, 0.3333, 0.4369], ["Ga", 0.3333, 0.6667, 0.4369], ["Ga", 0.3333, 0.1667, 0.4369], ["Ga", 0.5, 0.5, 0.4369], ["Ga", 0.6667, 0.8333, 0.4369], ["Ga", 0.5, 0.0, 0.4369], ["Ga", 0.6667, 0.3333, 0.4369], ["Ga", 0.8333, 0.6667, 0.4369], ["Ga", 0.8333, 0.1667, 0.4369], ["N", 0.1667, 0.6667, 0.4246], ["N", 0.3333, 1.0, 0.4246], ["N", 0.1667, 0.1667, 0.4246], ["N", 0.3333, 0.5, 0.4246], ["N", 0.5, 0.8333, 0.4246], ["N", 0.5, 0.3333, 0.4246], ["N", 0.6667, 0.6667, 0.4246], ["N", 0.8333, 1.0, 0.4246], ["N", 0.6667, 0.1667, 0.4246], ["N", 0.8333, 0.5, 0.4246], ["N", 0.0, 0.8333, 0.4246], ["N", 1.0, 0.3333, 0.4246], ["Ga", 0.1667, 0.6667, 0.3872], ["Ga", 0.3333, 1.0, 0.3872], ["Ga", 0.1667, 0.1667, 0.3872], ["Ga", 0.3333, 0.5, 0.3872], ["Ga", 0.5, 0.8333, 0.3872], ["Ga", 0.5, 0.3333, 0.3872], ["Ga", 0.6667, 0.6667, 0.3872], ["Ga", 0.8333, 1.0, 0.3872], ["Ga", 0.6667, 0.1667, 0.3872], ["Ga", 0.8333, 0.5, 0.3872], ["Ga", 0.0, 0.8333, 0.3872], ["Ga", 1.0, 0.3333, 0.3872], ["N", 0.0, 0.5, 0.375], ["N", 0.1667, 0.8333, 0.375], ["N", 0.0, 0.0, 0.375], ["N", 0.1667, 0.3333, 0.375], ["N", 0.3333, 0.6667, 0.375], ["N", 0.3333, 0.1667, 0.375], ["N", 0.5, 0.5, 0.375], ["N", 0.6667, 0.8333, 0.375], ["N", 0.5, 0.0, 0.375], ["N", 0.6667, 0.3333, 0.375], ["N", 0.8333, 0.6667, 0.375], ["N", 0.8333, 0.1667, 0.375], ["Ga", 0.0, 0.5, 0.3376], ["Ga", 0.1667, 0.8333, 0.3376], ["Ga", 0.0, 0.0, 0.3376], ["Ga", 0.1667, 0.3333, 0.3376], ["Ga", 0.3333, 0.6667, 0.3376], ["Ga", 0.3333, 0.1667, 0.3376], ["Ga", 0.5, 0.5, 0.3376], ["Ga", 0.6667, 0.8333, 0.3376], ["Ga", 0.5, 0.0, 0.3376], ["Ga", 0.6667, 0.3333, 0.3376], ["Ga", 0.8333, 0.6667, 0.3376], ["Ga", 0.8333, 0.1667, 0.3376], ["N", 0.1667, 0.6667, 0.3254], ["N", 0.3333, 1.0, 0.3254], ["N", 0.1667, 0.1667, 0.3254], ["N", 0.3333, 0.5, 0.3254], ["N", 0.5, 0.8333, 0.3254], ["N", 0.5, 0.3333, 0.3254], ["N", 0.6667, 0.6667, 0.3254], ["N", 0.8333, 1.0, 0.3254], ["N", 0.6667, 0.1667, 0.3254], ["N", 0.8333, 0.5, 0.3254], ["N", 0.0, 0.8333, 0.3254], ["N", 1.0, 0.3333, 0.3254], ["H", 0.3333, 1.0, 0.3059], ["H", 0.1667, 0.1667, 0.3059], ["H", 0.3333, 0.5, 0.3059], ["H", 0.5, 0.8333, 0.3059], ["H", 0.6667, 0.6667, 0.3059], ["H", 0.6667, 0.1667, 0.3059], ["H", 0.8333, 0.5, 0.3059], ["H", 0.0, 0.8333, 0.3059], ["H", 1.0, 0.3333, 0.3059], ["Ga", 0.9971, 0.493, 0.0006], ["Ga", 0.1642, 0.8344, 0.9994], ["Ga", 0.9993, 0.9987, 0.9998], ["Ga", 0.1655, 0.3299, 0.0009], ["Ga", 0.3391, 0.6655, 0.0012], ["Ga", 0.3367, 0.1668, 0.0004], ["Ga", 0.5007, 0.4974, 0.0003], ["Ga", 0.6689, 0.8307, 0.9997], ["Ga", 0.4965, 0.9962, 0.9998], ["Ga", 0.6665, 0.3352, 0.9986], ["Ga", 0.8364, 0.6682, 0.9999], ["Ga", 0.8276, 0.1608, 0.9989], ["N", 0.1673, 0.664, 0.0113], ["N", 0.3318, 0.9969, 0.0124], ["N", 0.168, 0.1656, 0.0126], ["N", 0.3327, 0.4972, 0.0125], ["N", 0.5024, 0.8325, 0.0123], ["N", 0.5022, 0.3333, 0.0126], ["N", 0.6669, 0.6648, 0.0125], ["N", 0.8314, 0.9985, 0.0121], ["N", 0.6638, 0.1655, 0.0115], ["N", 0.8345, 0.4988, 0.012], ["N", 0.001, 0.8341, 0.0127], ["N", 0.996, 0.3268, 0.012], ["Ga", 0.1667, 0.6667, 0.0492], ["Ga", 0.3331, 0.9996, 0.0495], ["Ga", 0.1669, 0.1662, 0.0495], ["Ga", 0.3335, 0.4994, 0.0498], ["Ga", 0.501, 0.8338, 0.0496], ["Ga", 0.5007, 0.3334, 0.0495], ["Ga", 0.6669, 0.6667, 0.0495], ["Ga", 0.8332, 0.0, 0.0493], ["Ga", 0.6665, 0.167, 0.0489], ["Ga", 0.833, 0.4997, 0.0493], ["Ga", 0.0002, 0.8336, 0.0495], ["Ga", 0.9992, 0.332, 0.0495], ["N", 0.0, 0.5, 0.0619], ["N", 0.1667, 0.8333, 0.0619], ["N", 0.0, 0.0, 0.0619], ["N", 0.1667, 0.3333, 0.0619], ["N", 0.3333, 0.6667, 0.0619], ["N", 0.3333, 0.1667, 0.0619], ["N", 0.5, 0.5, 0.0619], ["N", 0.6667, 0.8333, 0.0619], ["N", 0.5, 0.0, 0.0619], ["N", 0.6667, 0.3333, 0.0619], ["N", 0.8333, 0.6667, 0.0619], ["N", 0.8333, 0.1667, 0.0619], ["Ga", 0.0, 0.5, 0.0992], ["Ga", 0.1667, 0.8333, 0.0992], ["Ga", 0.0, 0.0, 0.0992], ["Ga", 0.1667, 0.3333, 0.0992], ["Ga", 0.3333, 0.6667, 0.0992], ["Ga", 0.3333, 0.1667, 0.0992], ["Ga", 0.5, 0.5, 0.0992], ["Ga", 0.6667, 0.8333, 0.0992], ["Ga", 0.5, 0.0, 0.0992], ["Ga", 0.6667, 0.3333, 0.0992], ["Ga", 0.8333, 0.6667, 0.0992], ["Ga", 0.8333, 0.1667, 0.0992], ["N", 0.1667, 0.6667, 0.1115], ["N", 0.3333, 1.0, 0.1115], ["N", 0.1667, 0.1667, 0.1115], ["N", 0.3333, 0.5, 0.1115], ["N", 0.5, 0.8333, 0.1115], ["N", 0.5, 0.3333, 0.1115], ["N", 0.6667, 0.6667, 0.1115], ["N", 0.8333, 1.0, 0.1115], ["N", 0.6667, 0.1667, 0.1115], ["N", 0.8333, 0.5, 0.1115], ["N", 0.0, 0.8333, 0.1115], ["N", 1.0, 0.3333, 0.1115], ["Ga", 0.1667, 0.6667, 0.1489], ["Ga", 0.3333, 1.0, 0.1489], ["Ga", 0.1667, 0.1667, 0.1489], ["Ga", 0.3333, 0.5, 0.1489], ["Ga", 0.5, 0.8333, 0.1489], ["Ga", 0.5, 0.3333, 0.1489], ["Ga", 0.6667, 0.6667, 0.1489], ["Ga", 0.8333, 1.0, 0.1489], ["Ga", 0.6667, 0.1667, 0.1489], ["Ga", 0.8333, 0.5, 0.1489], ["Ga", 0.0, 0.8333, 0.1489], ["Ga", 1.0, 0.3333, 0.1489], ["N", 0.0, 0.5, 0.1611], ["N", 0.1667, 0.8333, 0.1611], ["N", 0.0, 0.0, 0.1611], ["N", 0.1667, 0.3333, 0.1611], ["N", 0.3333, 0.6667, 0.1611], ["N", 0.3333, 0.1667, 0.1611], ["N", 0.5, 0.5, 0.1611], ["N", 0.6667, 0.8333, 0.1611], ["N", 0.5, 0.0, 0.1611], ["N", 0.6667, 0.3333, 0.1611], ["N", 0.8333, 0.6667, 0.1611], ["N", 0.8333, 0.1667, 0.1611], ["Ga", 0.0, 0.5, 0.1985], ["Ga", 0.1667, 0.8333, 0.1985], ["Ga", 0.0, 0.0, 0.1985], ["Ga", 0.1667, 0.3333, 0.1985], ["Ga", 0.3333, 0.6667, 0.1985], ["Ga", 0.3333, 0.1667, 0.1985], ["Ga", 0.5, 0.5, 0.1985], ["Ga", 0.6667, 0.8333, 0.1985], ["Ga", 0.5, 0.0, 0.1985], ["Ga", 0.6667, 0.3333, 0.1985], ["Ga", 0.8333, 0.6667, 0.1985], ["Ga", 0.8333, 0.1667, 0.1985], ["N", 0.1667, 0.6667, 0.2107], ["N", 0.3333, 1.0, 0.2107], ["N", 0.1667, 0.1667, 0.2107], ["N", 0.3333, 0.5, 0.2107], ["N", 0.5, 0.8333, 0.2107], ["N", 0.5, 0.3333, 0.2107], ["N", 0.6667, 0.6667, 0.2107], ["N", 0.8333, 1.0, 0.2107], ["N", 0.6667, 0.1667, 0.2107], ["N", 0.8333, 0.5, 0.2107], ["N", 0.0, 0.8333, 0.2107], ["N", 1.0, 0.3333, 0.2107], ["H", 0.3333, 1.0, 0.2302], ["H", 0.1667, 0.1667, 0.2302], ["H", 0.3333, 0.5, 0.2302], ["H", 0.5, 0.8333, 0.2302], ["H", 0.6667, 0.6667, 0.2302], ["H", 0.6667, 0.1667, 0.2302], ["H", 0.8333, 0.5, 0.2302], ["H", 0.0, 0.8333, 0.2302], ["H", 1.0, 0.3333, 0.2302], ["O", 0.93, 0.1927, 0.7096], ["Zn", 0.6673, 0.9313, 0.6441], ["Zn", 0.2736, 0.7694, 0.731], ["Sr", 0.182, 0.2408, 0.7452], ["Zn", 0.7453, 0.9574, 0.768], ["O", 0.4998, 0.2887, 0.6186], ["Zn", 0.388, 0.7041, 0.8294], ["Zn", 0.0222, 0.5826, 0.79], ["O", 0.6863, 0.5799, 0.8556], ["O", 0.542, 0.78, 0.6217], ["Zn", 0.1774, 0.2836, 0.9023], ["Zn", 0.0206, 0.1746, 0.8451], ["O", 0.5799, 0.5951, 0.7175], ["Zn", 0.4318, 0.6033, 0.7368], ["Zn", 0.8627, 0.0275, 0.6925], ["O", 0.4568, 0.7871, 0.728], ["Zn", 0.4106, 0.1841, 0.718], ["Sr", 0.9079, 0.3243, 0.7451], ["Zn", 0.6911, 0.0104, 0.8426], ["O", 0.7756, 0.4457, 0.7432], ["O", 0.3798, 0.4965, 0.7666], ["O", 0.9974, 0.0076, 0.5707], ["O", 0.1735, 0.7975, 0.7045], ["Zn", 0.6425, 0.164, 0.9508], ["O", 0.5781, 0.8401, 0.8281], ["Zn", 0.8327, 0.0089, 0.5874], ["Sr", 0.6837, 0.6817, 0.8147], ["O", 0.2304, 0.6259, 0.8054], ["O", 1.0, 0.0146, 0.9655], ["Sr", 0.7108, 0.2302, 0.6918], ["Sr", 0.3602, 0.9489, 0.67], ["O", 0.8362, 0.4462, 0.8886], ["Zn", 0.331, 0.4955, 0.949], ["Zn", 0.9949, 0.3155, 0.9488], ["Zn", 0.7538, 0.4725, 0.779], ["O", 0.8149, 0.0652, 0.622], ["Zn", 0.991, 0.1279, 0.6378], ["O", 0.0277, 0.5234, 0.5679], ["O", 0.7144, 0.85, 0.685], ["Zn", 0.6367, 0.4642, 0.7268], ["Sr", 0.724, 0.3941, 0.8381], ["O", 0.7168, 0.3513, 0.6543], ["Zn", 0.993, 0.8397, 0.5863], ["Sr", 0.8443, 0.9953, 0.9344], ["Zn", 0.4347, 0.3701, 0.785], ["O", 0.3526, 0.7135, 0.6735], ["O", 0.8696, 0.3971, 0.8012], ["Zn", 0.1522, 0.6368, 0.6827], ["O", 0.7142, 0.1346, 0.8694], ["O", 0.4459, 0.4826, 0.6549], ["O", 0.3402, 0.4576, 0.9142], ["O", 0.0548, 0.3077, 0.7756], ["Sr", 0.177, 0.6929, 0.605], ["O", 0.6692, 0.3396, 0.9633], ["O", 0.8387, 0.1716, 0.5707], ["Zn", 0.3157, 0.1238, 0.6265], ["O", 0.5029, 0.9976, 0.573], ["O", 0.8361, 0.6727, 0.9656], ["O", 0.608, 0.4334, 0.8021], ["O", 0.9017, 0.6619, 0.7918], ["O", 0.4949, 0.5018, 0.9651], ["Zn", 0.5002, 0.3338, 0.584], ["O", 0.5473, 0.1499, 0.9179], ["Zn", 0.4322, 0.4608, 0.6923], ["Zn", 0.4038, 0.6401, 0.6451], ["O", 0.6732, 0.3433, 0.5716], ["Zn", 0.7623, 0.7185, 0.7017], ["Zn", 0.8584, 0.2896, 0.8913], ["O", 0.9939, 0.4813, 0.7022], ["O", 0.0122, 0.4871, 0.964], ["O", 0.491, 0.0682, 0.7126], ["O", 0.4826, 0.4934, 0.5726], ["Sr", 0.85, 0.5189, 0.9377], ["O", 0.8315, 0.6685, 0.6718], ["O", 0.9726, 0.2512, 0.9133], ["O", 0.1607, 0.3359, 0.5706], ["O", 0.3659, 0.9206, 0.7629], ["Zn", 0.2807, 0.7551, 0.7798], ["O", 0.3447, 0.681, 0.5718], ["Zn", 0.538, 0.9973, 0.7415], ["O", 0.1125, 0.6313, 0.755], ["Zn", 0.9132, 0.8276, 0.652], ["O", 0.7154, 0.0931, 0.7579], ["O", 0.6661, 0.8232, 0.9639], ["O", 0.5351, 0.3494, 0.6977], ["O", 0.2516, 0.514, 0.6197], ["Zn", 0.9269, 0.8037, 0.7668], ["O", 0.4917, 0.9852, 0.9644], ["O", 0.6752, 0.5832, 0.9171], ["O", 0.1597, 0.8182, 0.964], ["O", 0.2073, 0.0975, 0.7121], ["Sr", 0.4787, 0.3357, 0.9312], ["O", 0.1575, 0.8442, 0.5715], ["O", 0.9916, 0.0142, 0.6669], ["O", 0.1652, 0.3334, 0.9649], ["O", 0.3103, 0.9482, 0.6207], ["Zn", 0.5321, 0.8293, 0.6926], ["O", 0.9148, 0.4028, 0.6104], ["Zn", 0.0892, 0.3626, 0.6944], ["O", 0.8163, 0.1634, 0.9628], ["O", 0.1027, 0.9699, 0.7591], ["Zn", 0.297, 0.404, 0.8435], ["Zn", 0.8548, 0.4953, 0.5831], ["O", 0.2674, 0.4261, 0.711], ["Zn", 0.1641, 0.171, 0.5839], ["Zn", 0.9192, 0.256, 0.8013], ["Sr", 0.3028, 0.9949, 0.9351], ["Sr", 0.6658, 0.6606, 0.6039], ["Zn", 0.5139, 0.8383, 0.5872], ["Zn", 0.3206, 0.506, 0.5857], ["Zn", 0.9942, 0.3445, 0.5826], ["Zn", 0.9678, 0.6082, 0.7263], ["Zn", 0.5354, 0.345, 0.6564], ["Zn", 0.179, 0.116, 0.6774], ["O", 0.0828, 0.3124, 0.6578], ["O", 0.8991, 0.8294, 0.6168], ["Zn", 0.3365, 0.9975, 0.5849], ["Zn", 0.8702, 0.531, 0.6594], ["O", 0.8718, 0.1092, 0.8247], ["O", 0.8381, 0.6565, 0.5721], ["O", 0.6783, 0.8392, 0.5719], ["O", 0.3492, 0.1644, 0.6626], ["Zn", 0.6701, 0.6556, 0.9518], ["Zn", 0.175, 0.6625, 0.9595], ["Zn", 0.5999, 0.0403, 0.8988], ["Zn", 0.2943, 0.0449, 0.7647], ["O", 0.064, 0.6104, 0.6492], ["Zn", 0.5141, 0.8388, 0.9483], ["O", 0.1738, 0.1843, 0.6205], ["O", 0.2887, 0.3415, 0.8106], ["Zn", 0.7441, 0.5513, 0.8863], ["Zn", 0.2293, 0.4528, 0.7904], ["Zn", 0.0456, 0.4342, 0.6375], ["O", 0.5824, 0.8747, 0.9129], ["O", 0.3628, 0.582, 0.8557], ["O", 0.3294, 0.1639, 0.5706], ["O", 0.907, 0.7473, 0.7277], ["Zn", 0.1702, 0.1619, 0.9529], ["Sr", 0.5188, 0.6477, 0.8897], ["Zn", 0.266, 0.3608, 0.6394], ["O", 0.2118, 0.1453, 0.9181], ["Zn", 0.0947, 0.906, 0.7222], ["O", 0.7668, 0.8178, 0.7768], ["O", 0.34, 0.1694, 0.9657], ["O", 0.3472, 0.668, 0.9639], ["Sr", 0.6778, 0.2045, 0.6129], ["O", 0.4009, 0.2367, 0.7562], ["O", 0.1644, 0.2574, 0.8656], ["O", 0.6039, 0.0096, 0.6687]]}, "structure_after_r2scan": {"lattice_angstrom": [[9.567, 5.524, 0.0], [-9.567, 5.524, 0.0], [0.0, 0.0, 52.336]], "sites_fractional": [["Ga", 0.0045, 0.5062, 0.5338], ["Ga", 0.1632, 0.8342, 0.5363], ["Ga", 0.9967, 0.0015, 0.5355], ["Ga", 0.1645, 0.336, 0.5351], ["Ga", 0.3336, 0.6721, 0.5368], ["Ga", 0.3319, 0.1668, 0.5351], ["Ga", 0.4972, 0.5019, 0.5374], ["Ga", 0.6679, 0.835, 0.5371], ["Ga", 0.5021, 0.0016, 0.5378], ["Ga", 0.6671, 0.3342, 0.5366], ["Ga", 0.8316, 0.6652, 0.537], ["Ga", 0.8316, 0.1681, 0.5364], ["N", 0.171, 0.6739, 0.5231], ["N", 0.3341, 0.0004, 0.5245], ["N", 0.1654, 0.1683, 0.5238], ["N", 0.3327, 0.5035, 0.5244], ["N", 0.5022, 0.8362, 0.5245], ["N", 0.4996, 0.3361, 0.5245], ["N", 0.6652, 0.6666, 0.525], ["N", 0.8313, 0.0014, 0.5238], ["N", 0.6649, 0.1675, 0.5243], ["N", 0.8325, 0.5009, 0.5236], ["N", 0.9965, 0.8338, 0.5241], ["N", 0.9984, 0.3343, 0.5232], ["Ga", 0.1681, 0.6683, 0.4862], ["Ga", 0.3339, 0.9996, 0.4869], ["Ga", 0.1664, 0.1668, 0.4864], ["Ga", 0.3337, 0.501, 0.4868], ["Ga", 0.5005, 0.8341, 0.4871], ["Ga", 0.5005, 0.3343, 0.4869], ["Ga", 0.6666, 0.6668, 0.4872], ["Ga", 0.8327, 0.0, 0.4866], ["Ga", 0.6661, 0.1665, 0.4869], ["Ga", 0.8327, 0.5002, 0.4865], ["Ga", 0.9994, 0.833, 0.4867], ["Ga", 0.9994, 0.3329, 0.4862], ["N", 0.0, 0.5, 0.4742], ["N", 0.1667, 0.8333, 0.4742], ["N", 0.0, 0.0, 0.4742], ["N", 0.1667, 0.3333, 0.4742], ["N", 0.3333, 0.6667, 0.4742], ["N", 0.3333, 0.1667, 0.4742], ["N", 0.5, 0.5, 0.4742], ["N", 0.6667, 0.8333, 0.4742], ["N", 0.5, 0.0, 0.4742], ["N", 0.6667, 0.3333, 0.4742], ["N", 0.8333, 0.6667, 0.4742], ["N", 0.8333, 0.1667, 0.4742], ["Ga", 0.0, 0.5, 0.4369], ["Ga", 0.1667, 0.8333, 0.4369], ["Ga", 0.0, 0.0, 0.4369], ["Ga", 0.1667, 0.3333, 0.4369], ["Ga", 0.3333, 0.6667, 0.4369], ["Ga", 0.3333, 0.1667, 0.4369], ["Ga", 0.5, 0.5, 0.4369], ["Ga", 0.6667, 0.8333, 0.4369], ["Ga", 0.5, 0.0, 0.4369], ["Ga", 0.6667, 0.3333, 0.4369], ["Ga", 0.8333, 0.6667, 0.4369], ["Ga", 0.8333, 0.1667, 0.4369], ["N", 0.1667, 0.6667, 0.4246], ["N", 0.3333, 1.0, 0.4246], ["N", 0.1667, 0.1667, 0.4246], ["N", 0.3333, 0.5, 0.4246], ["N", 0.5, 0.8333, 0.4246], ["N", 0.5, 0.3333, 0.4246], ["N", 0.6667, 0.6667, 0.4246], ["N", 0.8333, 1.0, 0.4246], ["N", 0.6667, 0.1667, 0.4246], ["N", 0.8333, 0.5, 0.4246], ["N", 0.0, 0.8333, 0.4246], ["N", 1.0, 0.3333, 0.4246], ["Ga", 0.1667, 0.6667, 0.3872], ["Ga", 0.3333, 1.0, 0.3872], ["Ga", 0.1667, 0.1667, 0.3872], ["Ga", 0.3333, 0.5, 0.3872], ["Ga", 0.5, 0.8333, 0.3872], ["Ga", 0.5, 0.3333, 0.3872], ["Ga", 0.6667, 0.6667, 0.3872], ["Ga", 0.8333, 1.0, 0.3872], ["Ga", 0.6667, 0.1667, 0.3872], ["Ga", 0.8333, 0.5, 0.3872], ["Ga", 0.0, 0.8333, 0.3872], ["Ga", 1.0, 0.3333, 0.3872], ["N", 0.0, 0.5, 0.375], ["N", 0.1667, 0.8333, 0.375], ["N", 0.0, 0.0, 0.375], ["N", 0.1667, 0.3333, 0.375], ["N", 0.3333, 0.6667, 0.375], ["N", 0.3333, 0.1667, 0.375], ["N", 0.5, 0.5, 0.375], ["N", 0.6667, 0.8333, 0.375], ["N", 0.5, 0.0, 0.375], ["N", 0.6667, 0.3333, 0.375], ["N", 0.8333, 0.6667, 0.375], ["N", 0.8333, 0.1667, 0.375], ["Ga", 0.0, 0.5, 0.3376], ["Ga", 0.1667, 0.8333, 0.3376], ["Ga", 0.0, 0.0, 0.3376], ["Ga", 0.1667, 0.3333, 0.3376], ["Ga", 0.3333, 0.6667, 0.3376], ["Ga", 0.3333, 0.1667, 0.3376], ["Ga", 0.5, 0.5, 0.3376], ["Ga", 0.6667, 0.8333, 0.3376], ["Ga", 0.5, 0.0, 0.3376], ["Ga", 0.6667, 0.3333, 0.3376], ["Ga", 0.8333, 0.6667, 0.3376], ["Ga", 0.8333, 0.1667, 0.3376], ["N", 0.1667, 0.6667, 0.3254], ["N", 0.3333, 1.0, 0.3254], ["N", 0.1667, 0.1667, 0.3254], ["N", 0.3333, 0.5, 0.3254], ["N", 0.5, 0.8333, 0.3254], ["N", 0.5, 0.3333, 0.3254], ["N", 0.6667, 0.6667, 0.3254], ["N", 0.8333, 1.0, 0.3254], ["N", 0.6667, 0.1667, 0.3254], ["N", 0.8333, 0.5, 0.3254], ["N", 0.0, 0.8333, 0.3254], ["N", 1.0, 0.3333, 0.3254], ["H", 0.3333, 1.0, 0.3059], ["H", 0.1667, 0.1667, 0.3059], ["H", 0.3333, 0.5, 0.3059], ["H", 0.5, 0.8333, 0.3059], ["H", 0.6667, 0.6667, 0.3059], ["H", 0.6667, 0.1667, 0.3059], ["H", 0.8333, 0.5, 0.3059], ["H", 0.0, 0.8333, 0.3059], ["H", 1.0, 0.3333, 0.3059], ["Ga", 0.9963, 0.4931, 0.0008], ["Ga", 0.1636, 0.8352, 0.9993], ["Ga", 0.9987, 0.9993, 0.9994], ["Ga", 0.1654, 0.3304, 0.0007], ["Ga", 0.3387, 0.6657, 0.001], ["Ga", 0.3355, 0.1667, 1.0], ["Ga", 0.4994, 0.4973, 0.0], ["Ga", 0.6684, 0.8307, 0.9996], ["Ga", 0.4956, 0.996, 0.9998], ["Ga", 0.6652, 0.3346, 0.9987], ["Ga", 0.8354, 0.6678, 0.9998], ["Ga", 0.8266, 0.1609, 0.9991], ["N", 0.1671, 0.6646, 0.0111], ["N", 0.3314, 0.9976, 0.0122], ["N", 0.1673, 0.1658, 0.0124], ["N", 0.3322, 0.4976, 0.0124], ["N", 0.5019, 0.8325, 0.0121], ["N", 0.5009, 0.3333, 0.0124], ["N", 0.6659, 0.6645, 0.0123], ["N", 0.8311, 0.9985, 0.012], ["N", 0.6628, 0.1653, 0.0115], ["N", 0.8336, 0.4985, 0.012], ["N", 0.0001, 0.8344, 0.0124], ["N", 0.996, 0.327, 0.012], ["Ga", 0.1667, 0.6669, 0.0492], ["Ga", 0.3331, 0.9998, 0.0494], ["Ga", 0.1668, 0.1662, 0.0494], ["Ga", 0.3335, 0.4995, 0.0497], ["Ga", 0.501, 0.8338, 0.0496], ["Ga", 0.5004, 0.3334, 0.0494], ["Ga", 0.6667, 0.6665, 0.0494], ["Ga", 0.8332, 0.9999, 0.0493], ["Ga", 0.6663, 0.1669, 0.049], ["Ga", 0.8327, 0.4997, 0.0493], ["Ga", 0.0, 0.8338, 0.0494], ["Ga", 0.9992, 0.332, 0.0495], ["N", 0.0, 0.5, 0.0619], ["N", 0.1667, 0.8333, 0.0619], ["N", 0.0, 0.0, 0.0619], ["N", 0.1667, 0.3333, 0.0619], ["N", 0.3333, 0.6667, 0.0619], ["N", 0.3333, 0.1667, 0.0619], ["N", 0.5, 0.5, 0.0619], ["N", 0.6667, 0.8333, 0.0619], ["N", 0.5, 0.0, 0.0619], ["N", 0.6667, 0.3333, 0.0619], ["N", 0.8333, 0.6667, 0.0619], ["N", 0.8333, 0.1667, 0.0619], ["Ga", 0.0, 0.5, 0.0992], ["Ga", 0.1667, 0.8333, 0.0992], ["Ga", 0.0, 0.0, 0.0992], ["Ga", 0.1667, 0.3333, 0.0992], ["Ga", 0.3333, 0.6667, 0.0992], ["Ga", 0.3333, 0.1667, 0.0992], ["Ga", 0.5, 0.5, 0.0992], ["Ga", 0.6667, 0.8333, 0.0992], ["Ga", 0.5, 0.0, 0.0992], ["Ga", 0.6667, 0.3333, 0.0992], ["Ga", 0.8333, 0.6667, 0.0992], ["Ga", 0.8333, 0.1667, 0.0992], ["N", 0.1667, 0.6667, 0.1115], ["N", 0.3333, 1.0, 0.1115], ["N", 0.1667, 0.1667, 0.1115], ["N", 0.3333, 0.5, 0.1115], ["N", 0.5, 0.8333, 0.1115], ["N", 0.5, 0.3333, 0.1115], ["N", 0.6667, 0.6667, 0.1115], ["N", 0.8333, 1.0, 0.1115], ["N", 0.6667, 0.1667, 0.1115], ["N", 0.8333, 0.5, 0.1115], ["N", 0.0, 0.8333, 0.1115], ["N", 1.0, 0.3333, 0.1115], ["Ga", 0.1667, 0.6667, 0.1489], ["Ga", 0.3333, 1.0, 0.1489], ["Ga", 0.1667, 0.1667, 0.1489], ["Ga", 0.3333, 0.5, 0.1489], ["Ga", 0.5, 0.8333, 0.1489], ["Ga", 0.5, 0.3333, 0.1489], ["Ga", 0.6667, 0.6667, 0.1489], ["Ga", 0.8333, 1.0, 0.1489], ["Ga", 0.6667, 0.1667, 0.1489], ["Ga", 0.8333, 0.5, 0.1489], ["Ga", 0.0, 0.8333, 0.1489], ["Ga", 1.0, 0.3333, 0.1489], ["N", 0.0, 0.5, 0.1611], ["N", 0.1667, 0.8333, 0.1611], ["N", 0.0, 0.0, 0.1611], ["N", 0.1667, 0.3333, 0.1611], ["N", 0.3333, 0.6667, 0.1611], ["N", 0.3333, 0.1667, 0.1611], ["N", 0.5, 0.5, 0.1611], ["N", 0.6667, 0.8333, 0.1611], ["N", 0.5, 0.0, 0.1611], ["N", 0.6667, 0.3333, 0.1611], ["N", 0.8333, 0.6667, 0.1611], ["N", 0.8333, 0.1667, 0.1611], ["Ga", 0.0, 0.5, 0.1985], ["Ga", 0.1667, 0.8333, 0.1985], ["Ga", 0.0, 0.0, 0.1985], ["Ga", 0.1667, 0.3333, 0.1985], ["Ga", 0.3333, 0.6667, 0.1985], ["Ga", 0.3333, 0.1667, 0.1985], ["Ga", 0.5, 0.5, 0.1985], ["Ga", 0.6667, 0.8333, 0.1985], ["Ga", 0.5, 0.0, 0.1985], ["Ga", 0.6667, 0.3333, 0.1985], ["Ga", 0.8333, 0.6667, 0.1985], ["Ga", 0.8333, 0.1667, 0.1985], ["N", 0.1667, 0.6667, 0.2107], ["N", 0.3333, 1.0, 0.2107], ["N", 0.1667, 0.1667, 0.2107], ["N", 0.3333, 0.5, 0.2107], ["N", 0.5, 0.8333, 0.2107], ["N", 0.5, 0.3333, 0.2107], ["N", 0.6667, 0.6667, 0.2107], ["N", 0.8333, 1.0, 0.2107], ["N", 0.6667, 0.1667, 0.2107], ["N", 0.8333, 0.5, 0.2107], ["N", 0.0, 0.8333, 0.2107], ["N", 1.0, 0.3333, 0.2107], ["H", 0.3333, 1.0, 0.2302], ["H", 0.1667, 0.1667, 0.2302], ["H", 0.3333, 0.5, 0.2302], ["H", 0.5, 0.8333, 0.2302], ["H", 0.6667, 0.6667, 0.2302], ["H", 0.6667, 0.1667, 0.2302], ["H", 0.8333, 0.5, 0.2302], ["H", 0.0, 0.8333, 0.2302], ["H", 1.0, 0.3333, 0.2302], ["O", 0.8883, 0.1709, 0.7107], ["Zn", 0.6513, 0.9244, 0.6471], ["Zn", 0.3349, 0.8578, 0.7268], ["Sr", 0.1267, 0.1813, 0.7462], ["Zn", 0.7185, 0.9292, 0.7829], ["O", 0.4886, 0.2763, 0.6194], ["Zn", 0.3851, 0.7172, 0.8209], ["Zn", 0.9946, 0.5601, 0.793], ["O", 0.6809, 0.5839, 0.8571], ["O", 0.5309, 0.7746, 0.6232], ["Zn", 0.1676, 0.2847, 0.9017], ["Zn", 0.0355, 0.1827, 0.8376], ["O", 0.5615, 0.5885, 0.719], ["Zn", 0.4893, 0.6431, 0.7487], ["Zn", 0.85, 0.0158, 0.6919], ["O", 0.4807, 0.8037, 0.7335], ["Zn", 0.3992, 0.1754, 0.7261], ["Sr", 0.8957, 0.3211, 0.7461], ["Zn", 0.6921, 0.0128, 0.8401], ["O", 0.7416, 0.4143, 0.7458], ["O", 0.3969, 0.5173, 0.7765], ["O", 0.9928, 0.0076, 0.5714], ["O", 0.1663, 0.7766, 0.7085], ["Zn", 0.6411, 0.1625, 0.9507], ["O", 0.5741, 0.8645, 0.8187], ["Zn", 0.8282, 0.0104, 0.5888], ["Sr", 0.6192, 0.635, 0.8151], ["O", 0.2082, 0.6162, 0.8035], ["O", 0.9986, 0.0158, 0.965], ["Sr", 0.6776, 0.2149, 0.6943], ["Sr", 0.3237, 0.9228, 0.6669], ["O", 0.8408, 0.4465, 0.8881], ["Zn", 0.3299, 0.4965, 0.948], ["Zn", 0.9932, 0.3149, 0.9494], ["Zn", 0.7158, 0.4321, 0.7814], ["O", 0.8015, 0.0547, 0.6241], ["Zn", 0.9809, 0.1141, 0.6394], ["O", 0.0221, 0.5213, 0.5683], ["O", 0.6994, 0.8397, 0.6828], ["Zn", 0.6313, 0.4669, 0.7285], ["Sr", 0.7371, 0.4122, 0.8381], ["O", 0.7031, 0.3492, 0.6568], ["Zn", 0.993, 0.8422, 0.5872], ["Sr", 0.84, 0.9963, 0.9343], ["Zn", 0.3925, 0.3362, 0.7904], ["O", 0.3463, 0.6976, 0.6772], ["O", 0.8454, 0.37, 0.8017], ["Zn", 0.149, 0.6193, 0.6858], ["O", 0.7193, 0.1295, 0.8685], ["O", 0.4301, 0.4684, 0.6582], ["O", 0.3371, 0.4616, 0.9127], ["O", 0.0423, 0.2937, 0.7748], ["Sr", 0.1703, 0.6883, 0.6046], ["O", 0.6654, 0.337, 0.9634], ["O", 0.8366, 0.1724, 0.5715], ["Zn", 0.301, 0.1181, 0.6282], ["O", 0.4983, 0.9958, 0.5738], ["O", 0.8333, 0.6684, 0.9654], ["O", 0.5712, 0.3939, 0.8056], ["O", 0.8606, 0.625, 0.795], ["O", 0.4921, 0.5011, 0.9647], ["Zn", 0.4951, 0.3329, 0.5854], ["O", 0.5481, 0.1486, 0.9177], ["Zn", 0.4093, 0.4428, 0.6966], ["Zn", 0.3982, 0.6318, 0.6473], ["O", 0.6686, 0.344, 0.5721], ["Zn", 0.7418, 0.7036, 0.7001], ["Zn", 0.8678, 0.2897, 0.8892], ["O", 0.9778, 0.4651, 0.7019], ["O", 0.0102, 0.4872, 0.9642], ["O", 0.485, 0.0569, 0.7236], ["O", 0.4817, 0.4944, 0.5736], ["Sr", 0.8457, 0.513, 0.9377], ["O", 0.8294, 0.6667, 0.6719], ["O", 0.9701, 0.2505, 0.9142], ["O", 0.158, 0.3369, 0.5712], ["O", 0.3493, 0.9033, 0.7672], ["Zn", 0.2354, 0.7102, 0.7705], ["O", 0.3413, 0.6787, 0.5724], ["Zn", 0.5511, 0.0016, 0.7537], ["O", 0.0602, 0.5805, 0.7569], ["Zn", 0.9219, 0.8331, 0.6537], ["O", 0.7248, 0.0905, 0.7709], ["O", 0.6649, 0.8226, 0.9638], ["O", 0.5131, 0.3306, 0.7031], ["O", 0.2469, 0.5105, 0.621], ["Zn", 0.8803, 0.7591, 0.7683], ["O", 0.4897, 0.9841, 0.9643], ["O", 0.6734, 0.5817, 0.917], ["O", 0.1601, 0.8206, 0.9639], ["O", 0.201, 0.059, 0.7155], ["Sr", 0.4765, 0.3359, 0.9308], ["O", 0.1548, 0.8442, 0.5716], ["O", 0.9978, 0.017, 0.6703], ["O", 0.1658, 0.3349, 0.9646], ["O", 0.2939, 0.941, 0.6209], ["Zn", 0.5239, 0.8237, 0.6959], ["O", 0.9103, 0.4066, 0.6114], ["Zn", 0.0522, 0.3318, 0.6941], ["O", 0.8145, 0.1629, 0.9632], ["O", 0.0602, 0.9272, 0.7619], ["Zn", 0.2795, 0.4229, 0.8452], ["Zn", 0.8501, 0.4959, 0.5837], ["O", 0.2169, 0.3331, 0.7069], ["Zn", 0.1608, 0.1715, 0.5846], ["Zn", 0.8801, 0.2184, 0.7974], ["Sr", 0.3031, 0.9958, 0.9347], ["Sr", 0.668, 0.6679, 0.6048], ["Zn", 0.5089, 0.8362, 0.5884], ["Zn", 0.3184, 0.505, 0.587], ["Zn", 0.9911, 0.3454, 0.5837], ["Zn", 0.9684, 0.6009, 0.7263], ["Zn", 0.5188, 0.337, 0.6576], ["Zn", 0.1881, 0.1433, 0.6845], ["O", 0.0617, 0.302, 0.6571], ["O", 0.9036, 0.8337, 0.6183], ["Zn", 0.3327, 0.9988, 0.5855], ["Zn", 0.8675, 0.5235, 0.6618], ["O", 0.8677, 0.0773, 0.821], ["O", 0.8366, 0.659, 0.5728], ["O", 0.6746, 0.8406, 0.5728], ["O", 0.3368, 0.1538, 0.6643], ["Zn", 0.6686, 0.6554, 0.9516], ["Zn", 0.1732, 0.6631, 0.9597], ["Zn", 0.6028, 0.0417, 0.898], ["Zn", 0.2518, 0.0051, 0.7691], ["O", 0.065, 0.6132, 0.6516], ["Zn", 0.5128, 0.8382, 0.948], ["O", 0.1633, 0.18, 0.6212], ["O", 0.229, 0.3063, 0.8153], ["Zn", 0.7483, 0.5522, 0.8866], ["Zn", 0.2065, 0.438, 0.7907], ["Zn", 0.0418, 0.4377, 0.6385], ["O", 0.5817, 0.8734, 0.9126], ["O", 0.4146, 0.6072, 0.846], ["O", 0.3256, 0.1641, 0.571], ["O", 0.878, 0.7153, 0.7278], ["Zn", 0.1679, 0.1629, 0.9519], ["Sr", 0.5234, 0.6471, 0.8882], ["Zn", 0.2512, 0.3532, 0.6415], ["O", 0.2147, 0.1522, 0.9168], ["Zn", 0.0655, 0.8753, 0.7241], ["O", 0.7095, 0.7654, 0.7749], ["O", 0.3362, 0.1681, 0.9652], ["O", 0.3454, 0.6676, 0.9635], ["Sr", 0.6748, 0.2055, 0.6141], ["O", 0.3468, 0.2015, 0.7626], ["O", 0.1268, 0.2923, 0.8655], ["O", 0.5703, 0.9936, 0.6712]]}, "definitions": "The barrier for holes is the channel's valence edge less the insulator's, and that for electrons is the insulator's conduction edge less the channel's. By our own rule, the glass's valence edge passes over one filled level for every 20 anions, which in oxides usually puts it 0.2 to 0.7 eV under the highest, and with nitrogen can put it further. Its conduction edge passes over up to as many empty levels that are spread over fewer than ten atoms.", "run_times": ["r²SCAN and HSE06 on the channel's crystal (4 atoms): 11 s on 16 vCPUs (Intel Xeon).", "melt, quench and vibrations of the glass with PET-MAD, 6 runs (130 atoms): 2,488 to 2,893 s each on 4 vCPUs (AMD EPYC).", "r²SCAN relaxation of the glass in the DFT code, 6 runs (130 atoms): 944 to 1,927 s each on 16 vCPUs (Intel Xeon).", "levels of the glass in the DFT code, once with HSE06 and twice with dielectric-dependent PBE0, 6 runs (130 atoms): 876 to 1,721 s each on 16 vCPUs (Intel Xeon).", "melt and quench of the insulator on the channel with PET-MAD, 10 runs (317 atoms): 658 to 2,556 s each on 16 vCPUs (AMD EPYC, Intel Xeon).", "r²SCAN relaxation of the stack in the DFT code, 10 runs (407 atoms): 626 to 1,497 s each on 16 vCPUs (Intel Xeon)."]}